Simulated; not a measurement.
{"material": "amorphous SiO₂/largely crystalline HfO₂ with an oxide layer of 50% Sn and 50% W, at 10.9×10¹⁴ cations/cm²", "family": "thinner and thicker dipole layers between amorphous silica and largely crystalline hafnia", "design": {"dopant": "W", "codopant": "Sn", "share": 50, "cations": 12}, "added_cations_1e14_per_cm2": {"Sn": 5.44, "W": 5.44}, "method": "Learned potentials made this structure. NEP89 quenched the two films, and PET-MAD relaxed them, and then, with every mass set to 25 u, melted the middle of the stack at 5000 K, held it at 3200 K for 4.5 ps, cooled it to 1400 K in 9 ps and then to 100 K, and relaxed it. r²SCAN at 500 eV (PAW, Γ point, dipole correction) then relaxed it for up to 12 steps, towards 0.12 eV/Å. Atoms tagged 0 stayed where the potentials put them, and those tagged 2 moved as one body. The undoped stacks' and crystalline oxides' values were calculated beforehand in the DFT code, with the same PAW files. A threshold shift is the vacuum step of a blank, which is the same stack with a layer of HfO₂, less this stack's. The blank's layer has as many cations as this one. What HSE06 adds to the blank is taken from a blank with eight. No cell was tested for whether bonds still join the silica to the hafnia.", "check_against_measurements": "At this dose the method failed its check. With La, Al and Y, mean shifts from the blank were 0.37 V off, where predicting no shift gives 0.29, though the three came out in the measured order. From the stack with no layer, which wasn't the check's zero, they were 0.20 V off. The measured values were interpolated or scaled from other doses, and the other elements and quantities are unchecked at this one. No measured shift was compared for Sn. No measured shift was compared for W.", "limits": "There is no silicon channel, gate metal or fixed charge, and the layer was put at the interface by hand. The potentials have no explicit long-range electrostatics. PET-MAD's energies favour large dipoles more than r²SCAN's do, so it probably exaggerates differences between layers. The slab's free faces can set its gap. The melt's height is fixed by an assumed volume for each oxide, which the added thickness mostly repeats.", "note": "This is one small glass. Its step scatters from glass to glass by 0.6 to 1.2 V, depending on the layer, so only the mean of many is a prediction. A state's shares are as the DFT code divides it among the atoms, and another division would give other shares.", "zero_of_the_shifts": "The blank only adds HfO₂ to HfO₂, which should shift nothing, yet its vacuum step lies 0.41 ± 0.05 V from that of the stack with no layer, for an unknown cause. So the zero of these shifts is unsure by about that much, and those from the blank were mostly more negative than the measured ones.", "threshold_shift_of_all_cells_V": {"mean": -0.424, "standard_error": 0.084, "cells": 115, "mean_from_the_stack_with_no_layer": -0.031}, "r2SCAN": {"vacuum_step_hafnia_less_silica_eV": -0.746, "slab_gap_eV": 1.542, "highest_filled_state_shares": {"Si": 0.0, "O": 0.96, "Hf": 0.04, "W": 0.0, "Sn": 0.0}, "lowest_empty_state_shares": {"Si": 0.02, "O": 0.52, "Hf": 0.0, "W": 0.07, "Sn": 0.39}, "threshold_shift_V": -0.603, "largest_force_left_eV_per_angstrom": 0.766, "dopants": {"Sn": {"effective_coordination_number": 5.13, "oxygen_bond_angstrom": 2.041, "share_of_its_oxygens_on_Si": 0.11, "share_of_its_oxygens_on_Hf": 0.54}, "W": {"effective_coordination_number": 4.22, "oxygen_bond_angstrom": 1.814, "share_of_its_oxygens_on_Si": 0.11, "share_of_its_oxygens_on_Hf": 0.33}}, "Si_O_Si_bridges": 45, "oxygens_on_one_Si": 6, "O_O_bonds": 0}, "structure_from_the_learned_potentials": {"cell_angstrom": [10.5, 10.5, 32.0], "elements": "Si O Si Si Si O O O O Si O O Si O O O O O Si O O Si O O Si Si O Si O Si O O O O Si O O Si O Si O O O Si Si O Si Si Si O Si O O O Si O O O O O O O O Si O O O O O Si O O O Hf Hf Hf Hf Hf Hf O Hf O Hf O O O O O Hf Hf O O O O Hf O O O Hf O O O O O Hf O O O O Hf Hf Hf Hf O O O O O O O O Hf O Hf O O O Hf O O O O Hf O O O O Hf O Hf O O Hf O O O O W O O O O O O O W O O O Sn O O O Sn O O O O Sn Sn O W O O Sn O W O O O O Sn O O W W", "tags": "111101100011101111100011001001100010010001111001001111000110010000110111121221211111212122211222211112121211212212112211112112211122112222221222111111111111111111111111111111111111111111", "positions_angstrom": [[9.658, 9.14, 11.705], [7.312, 2.258, 11.918], [5.65, 8.71, 11.32], [2.277, 7.23, 9.593], [8.864, 7.868, 6.473], [9.961, 2.138, 11.965], [1.482, 6.02, 10.342], [5.533, 2.681, 6.811], [7.373, 4.471, 6.171], [2.384, 2.802, 9.026], [1.416, 6.829, 12.985], [9.342, 4.057, 10.398], [4.925, 5.566, 11.748], [10.433, 10.126, 8.702], [2.519, 10.305, 9.604], [8.687, 1.304, 9.841], [9.313, 8.135, 10.459], [3.615, 1.97, 9.795], [8.051, 7.587, 9.579], [9.747, 3.645, 5.522], [7.304, 3.575, 8.615], [9.928, 2.061, 5.902], [4.861, 9.887, 10.452], [8.49, 7.981, 19.177], [4.35, 5.27, 8.931], [6.373, 3.944, 7.321], [2.569, 8.172, 10.869], [0.784, 9.171, 7.69], [3.167, 4.187, 8.812], [1.791, 5.678, 11.921], [0.886, 4.344, 12.149], [6.188, 0.344, 5.792], [8.029, 0.079, 7.637], [1.421, 7.861, 8.375], [0.102, 3.365, 11.129], [2.064, 2.247, 7.563], [4.922, 0.519, 8.145], [6.267, 2.966, 12.971], [10.311, 8.581, 6.552], [8.949, 4.845, 6.304], [3.718, 6.763, 9.01], [10.182, 6.421, 14.837], [8.594, 10.348, 11.953], [8.485, 4.593, 9.165], [4.043, 0.42, 9.508], [1.906, 10.106, 7.006], [2.13, 1.106, 6.43], [8.597, 1.393, 11.46], [5.07, 1.144, 6.644], [5.334, 5.141, 7.662], [2.146, 9.72, 11.096], [5.838, 9.476, 12.732], [5.798, 4.494, 12.605], [7.869, 5.986, 9.717], [7.746, 10.481, 6.032], [3.649, 1.097, 5.846], [9.071, 6.394, 5.798], [5.202, 5.012, 10.252], [5.182, 7.177, 11.735], [9.815, 1.931, 7.531], [0.899, 1.515, 5.431], [0.568, 9.832, 11.365], [9.45, 4.824, 7.86], [9.256, 0.728, 8.47], [8.181, 7.773, 7.958], [7.981, 8.925, 5.592], [3.356, 5.338, 12.124], [1.038, 0.866, 16.35], [8.751, 1.072, 5.314], [0.382, 7.579, 13.988], [6.833, 8.398, 10.242], [1.094, 2.846, 9.962], [8.776, 9.016, 22.855], [7.038, 9.135, 26.256], [1.758, 7.59, 21.328], [8.788, 6.551, 25.157], [5.286, 1.299, 25.155], [5.302, 7.598, 21.363], [5.286, 6.548, 25.158], [7.044, 10.377, 18.925], [7.033, 10.218, 22.581], [5.236, 3.714, 22.761], [6.972, 4.856, 22.482], [1.746, 3.722, 22.793], [1.785, 10.43, 26.626], [7.002, 8.764, 21.144], [0.041, 5.142, 24.678], [1.744, 6.268, 22.971], [0.038, 9.137, 26.257], [1.786, 6.549, 25.162], [0.034, 10.391, 24.673], [1.765, 1.035, 23.055], [6.111, 1.364, 16.106], [3.535, 10.386, 24.671], [0.037, 3.885, 26.259], [7.038, 2.412, 24.867], [1.785, 2.736, 26.682], [2.585, 9.474, 17.36], [8.75, 7.643, 21.345], [8.622, 4.417, 15.85], [8.781, 6.246, 23.005], [8.788, 7.986, 26.684], [5.691, 6.914, 14.693], [5.286, 10.427, 26.628], [5.235, 2.246, 21.253], [0.038, 7.668, 24.867], [3.532, 8.654, 21.052], [8.731, 5.162, 19.125], [8.785, 10.428, 26.632], [3.526, 10.101, 22.583], [8.788, 1.3, 25.157], [3.537, 9.135, 26.255], [0.05, 10.133, 22.593], [1.787, 7.989, 26.686], [3.439, 3.472, 20.894], [0.974, 3.941, 15.081], [7.039, 10.385, 24.671], [3.536, 7.661, 24.87], [5.37, 7.018, 19.342], [7.072, 1.244, 21.195], [5.277, 9.05, 22.872], [3.489, 4.816, 22.536], [0.036, 2.419, 24.864], [6.774, 5.157, 19.09], [0.125, 1.019, 21.09], [7.038, 7.662, 24.868], [8.784, 5.177, 26.629], [0.022, 4.857, 22.523], [8.846, 1.034, 23.007], [8.976, 2.035, 19.131], [5.287, 2.735, 26.681], [3.533, 5.134, 24.675], [0.23, 5.229, 19.135], [5.292, 1.042, 23.017], [7.034, 5.136, 24.673], [3.536, 2.412, 24.868], [5.285, 5.177, 26.631], [3.536, 3.884, 26.259], [8.788, 2.736, 26.684], [1.784, 1.301, 25.153], [6.582, 3.795, 20.642], [5.287, 7.986, 26.682], [7.037, 3.883, 26.257], [1.787, 5.178, 26.638], [7.011, 3.18, 14.386], [9.758, 8.317, 13.086], [1.72, 7.06, 19.338], [8.03, 9.302, 18.072], [6.849, 3.535, 17.641], [8.837, 1.764, 16.338], [8.73, 3.723, 22.398], [1.897, 2.078, 19.084], [3.889, 9.365, 15.077], [0.263, 3.663, 20.739], [2.978, 1.072, 14.776], [5.661, 7.315, 16.346], [2.253, 4.658, 18.73], [5.011, 1.957, 13.12], [10.454, 6.206, 21.012], [1.788, 2.228, 21.257], [0.021, 8.71, 21.074], [9.569, 10.147, 17.734], [6.634, 6.076, 17.113], [3.514, 6.311, 18.872], [6.868, 8.762, 16.665], [1.125, 8.72, 14.922], [4.78, 2.066, 19.174], [3.538, 6.159, 21.052], [2.993, 3.195, 14.777], [4.413, 0.111, 13.576], [0.091, 3.689, 17.553], [3.439, 3.089, 18.573], [3.49, 0.985, 21.165], [5.308, 6.273, 22.985], [8.908, 2.182, 21.074], [3.378, 2.833, 16.833], [7.282, 2.631, 16.172], [7.09, 6.24, 21.028], [3.969, 6.998, 16.956], [4.666, 4.61, 18.641], [1.783, 9.021, 22.858], [10.337, 1.661, 17.771], [0.162, 6.153, 17.317], [2.905, 10.386, 12.312], [10.285, 4.914, 16.027], [2.2, 10.009, 15.795]]}, "structure_after_r2SCAN": {"cell_angstrom": [10.5, 10.5, 32.0], "elements": "Si O Si Si Si O O O O Si O O Si O O O O O Si O O Si O O Si Si O Si O Si O O O O Si O O Si O Si O O O Si Si O Si Si Si O Si O O O Si O O O O O O O O Si O O O O O Si O O O Hf Hf Hf Hf Hf Hf O Hf O Hf O O O O O Hf Hf O O O O Hf O O O Hf O O O O O Hf O O O O Hf Hf Hf Hf O O O O O O O O Hf O Hf O O O Hf O O O O Hf O O O O Hf O Hf O O Hf O O O O W O O O O O O O W O O O Sn O O O Sn O O O O Sn Sn O W O O Sn O W O O O O Sn O O W W", "tags": "111101100011101111100011001001100010010001111001001111000110010000110111121221211111212122211222211112121211212212112211112112211122112222221222111111111111111111111111111111111111111111", "positions_angstrom": [[9.693, 9.054, 11.759], [7.166, 2.058, 12.018], [5.662, 8.663, 11.239], [2.278, 7.217, 9.58], [8.864, 7.868, 6.473], [9.878, 2.102, 11.974], [1.53, 5.964, 10.302], [5.533, 2.681, 6.811], [7.373, 4.471, 6.171], [2.384, 2.802, 9.026], [1.515, 6.778, 12.856], [9.314, 3.998, 10.384], [4.936, 5.541, 11.731], [10.433, 10.126, 8.702], [2.506, 10.319, 9.638], [8.64, 1.238, 9.868], [9.338, 8.124, 10.461], [3.622, 1.97, 9.804], [8.091, 7.563, 9.568], [9.747, 3.645, 5.522], [7.304, 3.575, 8.615], [9.928, 2.061, 5.902], [4.869, 9.852, 10.411], [8.858, 7.42, 19.036], [4.35, 5.27, 8.931], [6.373, 3.944, 7.321], [2.589, 8.16, 10.848], [0.784, 9.171, 7.69], [3.167, 4.187, 8.812], [1.829, 5.561, 11.862], [0.872, 4.273, 12.109], [6.188, 0.344, 5.792], [8.029, 0.079, 7.637], [1.421, 7.861, 8.375], [0.06, 3.296, 11.111], [2.064, 2.247, 7.563], [4.922, 0.519, 8.145], [6.249, 2.978, 13.022], [10.311, 8.581, 6.552], [8.949, 4.845, 6.304], [3.718, 6.763, 9.01], [10.384, 5.929, 14.607], [8.627, 10.265, 12.012], [8.488, 4.58, 9.154], [4.034, 0.415, 9.496], [1.906, 10.106, 7.006], [2.13, 1.106, 6.43], [8.537, 1.298, 11.49], [5.07, 1.144, 6.644], [5.334, 5.141, 7.662], [2.18, 9.697, 11.124], [5.981, 9.451, 12.643], [5.838, 4.474, 12.577], [7.9, 5.971, 9.733], [7.746, 10.481, 6.032], [3.649, 1.097, 5.846], [9.071, 6.394, 5.798], [5.225, 5.011, 10.239], [5.146, 7.163, 11.731], [9.815, 1.931, 7.531], [0.899, 1.515, 5.431], [0.617, 9.768, 11.496], [9.45, 4.824, 7.86], [9.256, 0.728, 8.47], [8.181, 7.773, 7.958], [7.981, 8.925, 5.592], [3.388, 5.187, 12.112], [1.306, 0.464, 16.204], [8.751, 1.072, 5.314], [0.394, 7.276, 13.903], [6.841, 8.345, 10.197], [1.082, 2.795, 9.96], [9.067, 8.502, 22.704], [7.315, 8.608, 26.079], [2.032, 7.116, 21.17], [9.065, 6.023, 24.98], [5.562, 0.772, 24.977], [5.58, 7.094, 21.174], [5.563, 6.021, 24.981], [7.407, 9.841, 18.789], [7.302, 9.652, 22.429], [5.525, 3.199, 22.544], [7.287, 4.346, 22.334], [2.077, 3.198, 22.63], [2.062, 9.902, 26.448], [7.299, 8.212, 20.979], [0.318, 4.615, 24.501], [2.038, 5.749, 22.764], [0.314, 8.61, 26.08], [2.063, 6.022, 24.984], [0.31, 9.864, 24.496], [2.028, 0.514, 22.851], [6.36, 0.89, 15.552], [3.811, 9.859, 24.493], [0.314, 3.358, 26.082], [7.314, 1.885, 24.69], [2.061, 2.208, 26.505], [2.692, 8.882, 17.281], [9.05, 7.134, 21.218], [9.11, 3.802, 15.615], [9.049, 5.712, 22.817], [9.065, 7.459, 26.507], [6.036, 6.473, 14.613], [5.563, 9.9, 26.45], [5.532, 1.703, 21.107], [0.314, 7.14, 24.689], [3.803, 8.158, 20.867], [9.103, 4.566, 18.857], [9.061, 9.901, 26.454], [3.799, 9.59, 22.415], [9.065, 0.772, 24.979], [3.814, 8.608, 26.078], [0.327, 9.649, 22.419], [2.063, 7.462, 26.508], [3.734, 2.977, 20.635], [1.796, 3.871, 14.738], [7.315, 9.858, 24.494], [3.813, 7.134, 24.692], [5.683, 6.627, 19.088], [7.32, 0.645, 21.001], [5.543, 8.511, 22.682], [3.8, 4.322, 22.371], [0.313, 1.892, 24.687], [7.16, 4.599, 18.99], [0.381, 0.58, 20.898], [7.314, 7.135, 24.69], [9.06, 4.65, 26.451], [0.354, 4.354, 22.358], [9.105, 0.519, 22.802], [9.299, 1.694, 18.976], [5.564, 2.208, 26.504], [3.81, 4.607, 24.498], [0.591, 4.765, 19.031], [5.564, 0.509, 22.828], [7.311, 4.609, 24.496], [3.812, 1.885, 24.69], [5.561, 4.649, 26.454], [3.812, 3.356, 26.081], [9.065, 2.209, 26.507], [2.061, 0.774, 24.976], [7.01, 3.189, 20.497], [5.564, 7.459, 26.504], [7.314, 3.356, 26.079], [2.063, 4.651, 26.46], [7.045, 3.163, 14.389], [9.763, 8.115, 13.087], [1.994, 6.538, 19.166], [8.391, 8.753, 17.959], [7.113, 2.859, 17.466], [9.08, 1.23, 16.14], [9.088, 3.22, 22.179], [2.272, 1.609, 18.828], [3.901, 8.931, 14.846], [0.734, 3.274, 20.507], [3.191, 0.668, 14.8], [6.032, 6.71, 16.295], [2.59, 4.208, 18.442], [4.814, 2.136, 13.402], [10.717, 5.727, 20.837], [2.077, 1.733, 21.091], [0.302, 8.232, 20.906], [9.915, 9.642, 17.606], [6.972, 5.385, 16.954], [3.836, 5.839, 18.721], [7.224, 8.167, 16.583], [1.101, 8.331, 14.955], [5.113, 1.542, 18.999], [3.858, 5.653, 20.854], [3.249, 2.62, 14.885], [4.561, -0.106, 13.568], [0.609, 3.111, 17.122], [3.809, 2.637, 18.488], [3.768, 0.503, 20.998], [5.609, 5.744, 22.783], [9.095, 1.628, 20.93], [4.012, 2.577, 16.639], [7.544, 2.139, 15.936], [7.38, 5.682, 20.809], [4.289, 6.46, 16.78], [5.038, 4.131, 18.638], [2.057, 8.51, 22.689], [10.572, 1.166, 17.62], [0.373, 5.656, 17.107], [3.026, 10.379, 12.295], [10.714, 4.44, 15.828], [2.333, 9.482, 15.75]]}, "run_times": ["melt and quench of 2 cells with the learned potential PET-MAD, 64 runs (186 atoms): 2,515 to 9,291 s each on 4 vCPUs (AMD EPYC, Intel Xeon).", "r²SCAN relaxation, 127 runs (186 atoms): 167 to 864 s each on 16 vCPUs (AMD EPYC, Intel Xeon).", "HSE06 single point, 4 runs (186 atoms): 613 to 890 s each on 16 vCPUs (AMD EPYC)."]}